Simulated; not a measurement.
{"formula": "SbS2", "space_group": "C2/m", "property": "relaxed structure and formation energy", "method": {"name": "r²SCAN+rVV10", "program": "dft", "known_error": "On layered crystals in our tests, it missed measured formation enthalpies by 0.08 eV per atom and volumes by 1.9% on average. Its competing phases and elements may have used any of our builds. Put on one zero, their energies agreed within 0.13 meV per atom in nine of ten, but about one magnetic run in fifty ended in another state."}, "notes": ["A learned potential took the relaxation's first steps, and DFT finished it. No distortion of lower symmetry was looked for, except any that an order of spins or orbitals brings, so the crystal may be unstable against one.", "The values with spin–orbit coupling rest on a further run, with no atom moved. All the others leave it out.", "The hull is built from a list of measured and predicted phases of these elements, in the same method. Most of those were relaxed by a learned potential and then loosely by DFT, which in a few left the potential's cell as it was.", "A label such as Sb1 counts that element's sites, in the structure's order.", "The formation energy is relative to rhombohedral Sb and orthorhombic S₈.", "The gap in r²SCAN+rVV10 is typically 20 to 30% too narrow, by our tests."], "structure": {"cell": {"a": 15.302, "b": 3.91, "c": 11.586, "beta": 124.03}, "sites": [["Sb", "4i", 0.1174, 0, 0.4148], ["Sb", "4i", 0.1868, 0, 0.0783], ["S", "4i", 0.168, 0, 0.8527], ["S", "4i", 0.2874, 0, 0.6442], ["S", "4i", 0.4187, 0, 0.4486], ["S", "4i", 0.4686, 0, 0.0597]], "relaxed_in": "r²SCAN+rVV10", "before_relaxation": {"source": "a calculated one from the Open Quantum Materials Database", "space_group": "C2/m", "cell": {"a": 15.302, "b": 3.942, "c": 12.214, "beta": 122.88}, "sites": [["Sb", "4i", 0.121, 0, 0.4293], ["Sb", "4i", 0.1833, 0, 0.0709], ["S", "4i", 0.1702, 0, 0.8601], ["S", "4i", 0.2906, 0, 0.6401], ["S", "4i", 0.4189, 0, 0.4436], ["S", "4i", 0.4691, 0, 0.0579]]}}, "values": {"formation_energy_eV_per_atom": -0.259, "energy_above_hull_meV_per_atom": 7, "cohesive_energy_eV_per_atom": 3.24, "band_gap_eV": 1.3, "gap_is_direct": false, "least_direct_gap_eV": 1.64, "density_g_per_cm3": 4.3, "volume_Å3_per_atom": 23.94, "magnetic_order": "none", "formation_energy_with_spin_orbit_eV_per_atom": -0.25, "band_gap_with_spin_orbit_eV": 1.27, "least_direct_gap_with_spin_orbit_eV": 1.58, "dimensions_of_bonding": 2, "is_polar": false, "nearest_neighbours_Å": {"S–S": 2.07, "Sb–S": 2.46}, "neighbours": {"Sb1": "5 S (1 at 2.47, 2 at 2.74 and 2 at 2.76 Å)", "Sb2": "5 S (1 at 2.46, 2 at 2.72 and 2 at 2.79 Å)", "S1": "3 Sb (1 at 2.46 and 2 at 2.72 Å)", "S2": "3 Sb (1 at 2.47 and 2 at 2.74 Å)", "S3": "1 S at 2.07 Å and 2 Sb at 2.76 Å", "S4": "1 S at 2.08 Å and 2 Sb at 2.79 Å"}, "shortest_distances_of_other_pairs_Å": {"Sb–Sb": 3.84}, "lowest_mixture_of_other_formulas": [{"formula": "Sb2S3", "space_group": "Pnma", "share_of_atoms": 0.833, "formation_energy_eV_per_atom": -0.319, "structure_is_from": "the Materials Project"}, {"formula": "S", "share_of_atoms": 0.167}], "energy_above_that_mixture_meV_per_atom": 7}, "notes_on_the_results": {"notes": ["Through its 5 S, each Sb shares edges with 4 Sb.", "The strongest bonds, judged by their lengths, form layers, and the shortest contact between those is S–S at 3.37 Å.", "Another structure of this formula, one built by analogy with a form of AsS₂, in space group P2_1, whose strongest bonds, judged by their lengths, form chains, lies 14 meV per atom above the crystal.", "No moments survive from a start with parallel spins.", "The band gap is indirect, from a point near k = (0.99, 0.26, −0.49) to the zone-boundary point k = (1, 0, 0). The least direct gap lies at a point near k = (0.89, 0.24, −0.46). Here k is in the reciprocal axes of the conventional cell."]}, "run_times": {"relaxation_and_ground_state": ["The learned potential PET-MAD, first guess at the structure, which DFT may not use (12 atoms): 12 s on 4 vCPUs (Intel Xeon).", "r²SCAN+rVV10 single point, 2 runs (12 atoms): 5 s (20 k-points) and 8 s (36 k-points, spin-polarised) on 4 vCPUs (AMD EPYC).", "r²SCAN+rVV10 relaxation, 3 runs (12 atoms): from 5 s (36 k-points, 2 steps) to 9 s (36 k-points, 9 steps) on 16 vCPUs (AMD EPYC), summing to 20 s.", "r²SCAN+rVV10 single point with band energies, 2 runs (12 atoms, 36 k-points): 4 s (bands at 49 k-points) and 8 s (bands at 99 k-points) on 16 vCPUs (AMD EPYC).", "r²SCAN+rVV10 single point with band energies, 2 runs (12 atoms, 36 k-points): 7 s (bands at 30 k-points) and 11 s (bands at 29 k-points) on 4 vCPUs (AMD EPYC).", "r²SCAN+rVV10+SOC single point with band energies (12 atoms, 20 k-points, bands at 13 k-points): 7 s on 16 vCPUs (AMD EPYC).", "Together these used 13 vCPU-minutes."]}}